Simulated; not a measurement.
{"formula": "K3InSi2O7", "space_group": "P6_3/mmc", "property": "spin–orbit splittings at the band edges", "method": {"name": "r²SCAN with spin–orbit coupling", "program": "dft", "known_error": "In our tests on 11 semiconductors with no atom heavier than tellurium, r²SCAN's split-off energies were typically 5% under the measured ones (in Carrier and Wei, arXiv:cond-mat/0403409), while its gaps are usually too narrow, and its spin splittings have had only one test against measurement (Sakano et al., arXiv:1205.3005)."}, "notes": ["The bands, and so the gap, were made self-consistent with spin–orbit coupling, with no atom moved.", "The crystal has an inversion, which with time reversal keeps every level twofold, so no band's spins are split.", "The remaining notes are on the crystal's structure and ground state.", "The gap in r²SCAN is typically 20 to 30% too narrow, by our tests."], "structure": {"cell": {"a": 5.647, "c": 13.838}, "sites": [["K", "2b", 0, 0, 0.25], ["K", "4f", "1/3", "2/3", 0.5904], ["In", "2a", 0, 0, 0], ["Si", "4f", "1/3", "2/3", 0.1304], ["O", "2c", "1/3", "2/3", 0.25], ["O", "12k", 0.1756, 0.3512, 0.095]], "relaxed_in": "r²SCAN", "starting_structure": "a guess, made by putting other elements into another crystal's structure, and relaxing or resizing it with learned potentials"}, "values": {"r²SCAN_gap_without_the_coupling_eV": 3.91, "r²SCAN_gap_with_the_coupling_eV": 3.91, "valence_top_at": "Γ", "conduction_bottom_at": "Γ", "valence_spin_splitting_meV": 0, "valence_spin_splitting_coefficient_α_eV_Å": 0, "conduction_spin_splitting_meV": 0, "conduction_spin_splitting_coefficient_α_eV_Å": 0}, "ground_state": {"method": "r²SCAN", "program": "dft", "energy_above_hull_meV_per_atom": 0, "magnetic_order": "none"}, "notes_on_the_results": {"notes": ["Without the coupling, neither edge is a threefold level that lies clear of the other bands, so no split-off energy is given."]}, "run_times": {"this_property": ["r²SCAN+SOC single point with band energies (26 atoms, 32 k-points, with a search for the band edges over many further k-points): 11 s on 16 vCPUs (Intel Xeon)."]}}